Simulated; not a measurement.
{"material": "amorphous In₈₀Zn₁₁Al₉ oxide", "family": "amorphous oxide semiconductors", "design": {"base": "In", "second": "Al", "second_percent": 9, "third": "Zn", "third_percent": 11, "fourth": null, "fourth_percent": 0}, "nominal_atomic_percent": {"Al": 3.68, "In": 32.72, "O": 59.1, "Zn": 4.5}, "method": "One cell of this glass, which learned potentials quenched from the melt and DFT then relaxed. One cell's values scatter about the glass's. Springs kept the hot anions from pairing. So fast a quench leaves more disorder than a real glass has, and the composition may really crystallise or unmix. VASP then calculated the cells in r²SCAN+rVV10 at one k-point, without spin. A cell counts as relaxed if no force is over 0.15 eV/Å. A learned potential proposes how the ions follow a strain or a field, and directions in which it slides are pinned. That can leave one cell's modulus a fifth too high. The moduli are Voigt's averages, an upper bound. Neighbours are counted within 1.32 times the cation's usual distance to its three nearest anions, and their means are over the cations. The mean bond length averages each kind of bond's median. The formation energy is from the elements' crystals and molecules, whose runs had their own cutoff and k-meshes, with no correction. The electrons' responses are plain r²SCAN's. ε∞ is from our DFT code, by perturbation theory on a 3×3×3 mesh, with the cells as VASP had relaxed them. The ions' part of κ is VASP's, with Born charges from a finite field at one k-point. The spectrum is VASP's, of independent electrons on a 3×3×3 mesh, with the empty bands raised by HSE06's shift. Tauc's line is fitted where α is 30,000 to 200,000 per cm, and no gap is given where it ends well below the cells' lowest transitions. The index is at 633 nm, from our DFT code's ε∞, with that spectrum's dispersion.", "check_against_measurements": {"summary": "Against measurements on dense films and bulk glasses of oxides and oxynitrides, this method's mean error, and its root-mean-square error in a change, were: density 1% low and 5% (45 cases); Young's modulus 18% low and 21% (29 cases); index 1% high and 3% (34 cases); dielectric constant κ 3% low and 37% (76 cases); Tauc gap 13% low and 23% (31 cases, and 1 with no value). Over amorphous materials of all sorts, they were 1% high and 2% for 50 bond lengths, and 1% high and 13% for 53 coordination numbers. No formation energy or thermal conductivity was compared. Those cases had ε∞ from VASP's finite field at one k-point, so the index and κ with our DFT code's ε∞ haven't been compared with measurements.", "properties": {"density": {"bar": "met", "least_change_taken_as_resolved": "12%"}, "Young's modulus": {"bar": "missed, with an error in a change of 21% (23% among films), against a bar of 11% and 64% for predicting no change", "least_change_taken_as_resolved": "26%"}, "refractive index": {"bar": "missed, with an error in a change of 4.1% among films, against a bar of 3.5% and 19% for predicting no change", "least_change_taken_as_resolved": "7%"}, "dielectric constant κ": {"bar": "missed, with an error in a change of 37% (45% among films), against a bar of 15% and 90% for predicting no change", "least_change_taken_as_resolved": "57%"}, "mean bond length": {"bar": "missed, with an error in a change of 2.7% among films, against a bar of 2% and 22% for predicting no change", "least_change_taken_as_resolved": "4%"}, "mean coordination number": {"bar": "missed, with an error in a change of 13% (15% among films), against a bar of 10% and 69% for predicting no change", "least_change_taken_as_resolved": "17%"}}}, "atoms_in_the_cell": {"Al": 3, "In": 33, "O": 59, "Zn": 5}, "density_g_per_cm3": 6.465, "youngs_modulus_gpa": 107.483, "mean_coordination": 5.439, "mean_bond_length_angstrom": 2.125, "formation_energy_ev_per_atom": -1.86, "static_dielectric_constant": 14.657, "refractive_index": 2.145, "bulk_modulus_gpa": 111.032, "shear_modulus_gpa": 40.146, "electronic_dielectric_constant": 4.319, "hse06_gap_between_levels_at_gamma_ev": 2.274, "failures": [], "structure_from_the_learned_potential": {"cubic_cell_side_angstrom": 11.0, "positions_angstrom": {"Al": [[7.649, 3.494, 6.484], [2.343, 8.568, 8.614], [4.895, 4.639, 5.516]], "In": [[2.62, 0.827, 9.103], [2.097, 6.411, 10.985], [2.789, 1.766, 5.395], [1.536, 8.764, 2.491], [10.401, 2.476, 7.756], [9.48, 6.208, 10.429], [5.941, 6.346, 0.482], [0.052, 9.353, 10.261], [6.405, 3.652, 1.616], [6.029, 1.706, 4.44], [7.757, 6.036, 4.014], [10.847, 4.111, 4.981], [2.828, 4.181, 2.989], [5.045, 9.074, 7.733], [8.279, 0.068, 7.696], [4.741, 7.106, 3.289], [0.376, 0.971, 2.615], [2.286, 6.72, 5.626], [9.817, 8.49, 4.828], [4.418, 5.783, 8.769], [2.202, 3.828, 7.684], [4.082, 8.969, 0.13], [7.738, 9.081, 10.089], [0.559, 3.616, 10.841], [7.855, 3.697, 9.715], [9.27, 9.297, 1.99], [6.746, 9.213, 4.748], [10.592, 6.899, 7.478], [8.997, 0.696, 4.833], [9.039, 0.967, 10.971], [3.491, 1.14, 1.899], [7.372, 6.434, 7.093], [3.626, 9.911, 4.59]], "O": [[3.68, 9.876, 9.164], [8.418, 9.776, 5.927], [3.315, 2.004, 7.561], [2.569, 4.791, 9.478], [3.885, 5.086, 6.9], [1.268, 10.156, 8.646], [8.822, 7.092, 8.596], [5.22, 10.025, 5.948], [6.246, 7.15, 5.169], [7.432, 1.757, 6.114], [10.647, 10.688, 0.918], [10.34, 2.405, 1.132], [2.802, 1.791, 10.961], [4.435, 3.13, 1.905], [3.082, 8.107, 7.06], [8.693, 1.859, 8.915], [7.334, 2.906, 3.274], [3.41, 7.423, 9.665], [7.208, 0.088, 3.699], [9.963, 4.32, 9.522], [9.379, 3.752, 6.437], [10.177, 10.38, 3.656], [6.722, 10.038, 8.555], [9.046, 6.649, 5.799], [9.351, 10.341, 9.441], [6.252, 5.701, 2.498], [0.941, 5.513, 6.701], [5.208, 4.664, 10.433], [10.784, 7.847, 2.923], [4.285, 0.754, 3.861], [7.838, 10.42, 0.888], [2.072, 10.689, 2.659], [1.088, 2.875, 6.166], [1.81, 8.578, 0.459], [0.365, 8.398, 6.18], [6.694, 4.613, 5.461], [3.942, 7.005, 1.298], [10.194, 2.195, 3.952], [3.892, 5.506, 4.313], [5.859, 7.189, 8.239], [0.958, 2.428, 9.094], [7.475, 2.439, 0.321], [7.099, 4.376, 7.933], [2.205, 4.467, 1.019], [8.181, 8.149, 3.429], [10.141, 0.63, 6.722], [6.115, 8.295, 0.06], [9.444, 4.937, 3.364], [2.11, 10.85, 5.645], [1.211, 5.307, 3.882], [0.128, 5.777, 0.609], [2.793, 8.029, 4.024], [4.498, 3.006, 5.109], [7.758, 5.29, 0.183], [5.248, 9.093, 3.202], [0.798, 7.614, 9.113], [9.398, 8.166, 0.167], [2.027, 2.282, 3.281], [4.699, 10.751, 0.947]], "Zn": [[3.644, 3.561, 10.942], [6.246, 10.439, 2.009], [0.644, 10.318, 6.728], [10.905, 5.942, 2.526], [9.131, 3.131, 2.569]]}}, "structure_relaxed_by_dft": {"cubic_cell_side_angstrom": 10.971, "positions_angstrom": {"Al": [[7.611, 3.485, 6.474], [2.337, 8.541, 8.582], [4.873, 4.634, 5.509]], "In": [[2.594, 0.829, 9.077], [2.105, 6.395, 0.004], [2.77, 1.761, 5.384], [1.514, 8.756, 2.477], [10.367, 2.476, 7.73], [9.477, 6.188, 10.403], [5.941, 6.341, 0.488], [0.059, 9.332, 10.237], [6.389, 3.648, 1.608], [6.009, 1.707, 4.416], [7.735, 6.009, 4.008], [10.804, 4.093, 4.957], [2.838, 4.173, 3.013], [5.033, 9.053, 7.704], [8.252, 0.074, 7.669], [4.719, 7.092, 3.278], [0.375, 0.978, 2.607], [2.231, 6.727, 5.598], [9.796, 8.45, 4.815], [4.414, 5.758, 8.759], [2.194, 3.822, 7.662], [4.073, 8.957, 0.122], [7.74, 9.021, 10.037], [0.607, 3.596, 10.805], [7.832, 3.692, 9.694], [9.234, 9.274, 1.988], [6.731, 9.193, 4.733], [10.552, 6.859, 7.471], [8.976, 0.695, 4.814], [9.021, 0.966, 10.928], [3.472, 1.143, 1.893], [7.348, 6.431, 7.081], [3.613, 9.886, 4.574]], "O": [[3.669, 9.857, 9.135], [8.407, 9.73, 5.918], [3.319, 2.004, 7.543], [2.55, 4.76, 9.481], [3.882, 5.054, 6.907], [1.261, 10.122, 8.617], [8.781, 7.107, 8.593], [5.209, 10.022, 5.928], [6.233, 7.138, 5.191], [7.394, 1.751, 6.104], [10.628, 10.664, 0.922], [10.323, 2.406, 1.107], [2.743, 1.801, 10.943], [4.432, 3.113, 1.909], [3.084, 8.081, 7.027], [8.655, 1.859, 8.883], [7.32, 2.903, 3.264], [3.402, 7.4, 9.632], [7.206, 0.086, 3.682], [9.949, 4.312, 9.479], [9.339, 3.746, 6.415], [10.169, 10.342, 3.653], [6.72, 9.986, 8.519], [9.04, 6.611, 5.791], [9.341, 10.313, 9.402], [6.229, 5.685, 2.502], [0.945, 5.485, 6.714], [5.215, 4.643, 10.415], [10.748, 7.82, 2.917], [4.279, 0.749, 3.84], [7.824, 10.394, 0.866], [2.071, 10.67, 2.659], [1.072, 2.864, 6.143], [1.808, 8.567, 0.447], [0.387, 8.34, 6.157], [6.664, 4.593, 5.439], [3.934, 6.987, 1.287], [10.159, 2.191, 3.931], [3.873, 5.518, 4.326], [5.847, 7.176, 8.247], [0.949, 2.403, 9.061], [7.467, 2.429, 0.326], [7.068, 4.382, 7.92], [2.22, 4.468, 1.051], [8.149, 8.111, 3.415], [10.114, 0.63, 6.694], [6.107, 8.29, 0.071], [9.42, 4.92, 3.35], [2.103, 10.817, 5.638], [1.211, 5.311, 3.9], [0.143, 5.752, 0.606], [2.772, 8.014, 3.997], [4.456, 3.015, 5.061], [7.753, 5.281, 0.198], [5.236, 9.069, 3.186], [0.791, 7.588, 9.086], [9.387, 8.137, 0.18], [2.008, 2.285, 3.279], [4.681, 10.742, 0.925]], "Zn": [[3.647, 3.55, 10.932], [6.232, 10.406, 1.982], [0.628, 10.279, 6.705], [10.885, 5.922, 2.516], [9.109, 3.124, 2.53]]}}, "run_times": ["melt and quench on the learned potential PET-MAD-S 1.6, 3 runs (98 to 100 atoms): 2,531 to 3,169 s each on 16 vCPUs (AMD EPYC).", "r²SCAN response to a field in our DFT code, 4 runs (98 to 100 atoms): 26 to 34 s each on one H100."]}